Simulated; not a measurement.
{"material": "amorphous Zr₆₂B₃₈", "nominal_atomic_percent": {"B": 38.0, "Zr": 62.0}, "how_its_cells_were_made": "The learned potential PET-MAD-S 1.6 cooled 6 melts of about 100 atoms (starting temperature 3700 to 4000 K) at 100 to 110 K/ps, with its pressure corrected to DFT's, to 45% of their starting temperature, and then to 300 K in a few ps. VASP, in r²SCAN at one k-point, without spin, then relaxed each glass's atoms and volume at 0 K. So fast a quench leaves more disorder than a real glass has, and the composition may really crystallise or unmix.", "cell": "Number 3 of 6. One cell's values scatter about the glass's.", "atoms_in_the_cell": {"B": 38, "Zr": 62}, "structure": {"method": "A learned potential's quench, relaxed in r²SCAN by VASP.", "cubic_cell_side_angstrom": 11.818, "positions_angstrom": {"B": [[1.66, 6.8, 5.95], [11.14, 7.54, 8.92], [10.25, 9.4, 6.46], [10.04, 4.09, 8.22], [3.73, 0.91, 11.14], [3.95, 5.44, 2.91], [0.66, 7.55, 2.35], [4.35, 11.57, 9.96], [1.36, 10.38, 4.83], [6.58, 11.62, 0.39], [8.68, 2.88, 2.75], [7.75, 10.33, 0.56], [6.74, 5.76, 5.25], [4.72, 7.51, 6.86], [2.86, 5.2, 1.6], [0.56, 3.58, 3.56], [8.28, 3.92, 8.73], [11.63, 1.96, 6.57], [10.69, 3.37, 6.73], [11.62, 8.05, 1.02], [11.09, 0.19, 2.21], [7.82, 7.92, 10.21], [7.2, 2.89, 1.63], [2.67, 5.94, 0.07], [8.83, 2.75, 0.98], [4.54, 4.98, 9.91], [4.59, 1.81, 3.69], [8.43, 9.29, 11.08], [5.54, 0.37, 10.99], [7.58, 10.63, 3.66], [8.33, 9.86, 2.21], [1.5, 1.6, 6.85], [7.98, 5.64, 4.09], [5.99, 7.16, 5.86], [7.68, 8.87, 3.45], [10.52, 7.91, 7.27], [0.23, 3.2, 11.47], [2.95, 5.62, 10.25]], "Zr": [[5.05, 1.47, 1.35], [0.24, 10.65, 10.07], [7.34, 7.9, 0.85], [2.87, 6.65, 8.04], [6.09, 6.9, 3.3], [0.95, 8.79, 7.66], [10.03, 10.45, 3.99], [1.49, 5.88, 3.75], [8.57, 7.61, 5.65], [6.25, 3.7, 3.73], [6.5, 0.73, 4.6], [0.37, 5.47, 1.11], [9.01, 6.37, 8.56], [11.47, 5.81, 6.94], [11.79, 8.27, 4.94], [10.46, 1.17, 11.24], [5.21, 4.68, 0.89], [10.28, 4.7, 4.11], [10.25, 10.12, 0.66], [9.44, 1.73, 8.14], [5.93, 5.32, 7.69], [9.49, 9.43, 8.82], [6.61, 8.36, 8.03], [0.89, 0.99, 4.27], [4.12, 5.5, 5.38], [4.93, 2.44, 9.78], [6.69, 2.44, 7.33], [8.47, 4.27, 6.24], [3.12, 8.54, 5.2], [6.07, 9.8, 10.62], [2.61, 3.41, 11.44], [9.88, 4.04, 10.78], [3.28, 7.6, 1.83], [0.5, 5.44, 9.87], [6.0, 9.57, 5.24], [7.03, 5.54, 10.43], [7.38, 2.48, 10.98], [9.78, 1.77, 4.9], [5.9, 11.64, 8.08], [2.39, 0.59, 9.09], [10.07, 7.28, 11.2], [0.94, 9.94, 2.39], [8.37, 5.07, 1.64], [3.77, 9.52, 8.54], [8.4, 11.06, 6.4], [9.85, 7.57, 2.7], [5.78, 10.1, 2.18], [3.87, 2.24, 5.92], [8.13, 11.64, 10.28], [1.24, 3.78, 5.81], [1.42, 0.8, 0.6], [2.94, 3.82, 8.38], [11.61, 11.44, 6.85], [3.03, 11.38, 6.32], [4.6, 7.28, 10.83], [1.5, 7.97, 10.99], [0.22, 2.61, 8.95], [8.35, 0.54, 1.93], [2.85, 3.2, 2.91], [11.03, 2.63, 1.89], [3.33, 10.46, 0.05], [3.52, 11.47, 3.49]]}}, "density": {"method": "The volume that VASP's r²SCAN gave after the learned potential's quench.", "known_error": "Against 31 measured amorphous metals it was 3% high on average, and its root-mean-square error in a change was 9%.", "g_per_cm3": 6.1}, "resistivity": {"method": "Calculated by the Kubo–Greenwood formula, in r²SCAN without spin, by our plane-wave PAW DFT code, at 500 eV on a shifted 3×3×3 mesh. The formula's delta function is broadened to a half-width of 0.1 eV at 1/e of its height. The conductivity is averaged over the axes. The structure is VASP's relaxed one, with no thermal motion, so the temperature enters only by the Fermi function. Spin–orbit coupling, localisation beyond the cell, and a real sample's impurities, voids and surfaces are left out.", "known_error": "It narrowly missed our bar on 93 measured amorphous metals with under 40% of Mn, Fe and Co. It was about 10% low on average, and the root-mean-square error of the logarithm was 26% (32% among films), against 53% for one constant. By a split made afterwards, the 71 that are based on transition metals give 21% against 28%, with 83% of clearly different pairs in the right order, where our bar is 85%. All ten that measure over 300 µΩ cm came out at 0.4 to 0.7 of that. Only one of the 93 held nitrogen, and none was a boride or phosphide of an early transition metal.", "cautions": ["Some of these results are doubtful; see the notes after them."], "at_300_k_microohm_cm": 197.0, "at_other_broadenings_microohm_cm": {"0.05 eV": 207.0, "0.2 eV": 189.0, "0.4 eV": 184.0}, "notes_on_the_results": {"cautions": ["In this cell, the program found no broadening at which the conductivity is level at 300 K.", "Among the checked alloys that were calculated at 100 to 200 µΩ cm, one constant did as well as this method (22%), so a small difference from another such alloy may not be real."]}}, "density_of_states": {"method": "Our sums over the same levels, in r²SCAN without spin, by our plane-wave PAW DFT code, each broadened by exp(−x²/s²) with s = 0.15 eV, and counting both spins.", "known_error": "It wasn't checked against measurements. A measured Sommerfeld coefficient is larger than the bare one, by the electrons' coupling to vibrations and spins.", "at_the_fermi_level_per_ev_and_atom": 0.68}, "run_times": ["r²SCAN ground state and Kubo–Greenwood sums in our DFT code (100 atoms): 165 s on 16 vCPUs (AMD EPYC)."]}